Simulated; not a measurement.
{"formula": "Lu2GeO5", "space_group": "P2_1/c", "property": "large polarons", "method": {"name": "r²SCAN, by Fröhlich's model and Feynman's solution of it, from the band masses, the Born charges and the vibrations at Γ", "program": "dft", "known_error": "In our tests on six simple semiconductors and halides, the electrons' coupling lay within 20% of the value that follows from measurements in five (listed by Devreese, arXiv:cond-mat/0004497) and was half of it in CuCl (whose measured phonon we took from memory), and holes, edges of d or f bands and compounds of Pb, Bi or Po weren't tested."}, "notes": ["r²SCAN puts lutetium's filled 4f level too high, which may make the holes too heavy. In our tests on 66 wide-gap oxides of Lu, their conductivity mass in r²SCAN was typically 1.5 times that on HSE06's bands, and in 20 it was over twice that.", "Masses are in electron masses, at the polar phonons' energy from each band edge, and α is the Fröhlich coupling. The model leaves out short-range forces, which can trap a carrier whatever its α.", "Here k is in the reciprocal vectors of the cell that is given.", "The remaining notes are on the crystal's structure and ground state.", "The gap in r²SCAN is typically 20 to 30% too narrow, by our tests."], "structure": {"cell": {"a": 9.167, "b": 6.793, "c": 6.652, "beta": 98.05}, "sites": [["Lu", "4e", 0.0324, 0.1193, 0.2262], ["Lu", "4e", 0.3478, 0.1433, 0.9744], ["Ge", "4e", 0.3002, 0.6039, -0.0203], ["O", "4e", 0.1073, 0.648, 0.969], ["O", "4e", 0.1049, 0.1196, 0.9115], ["O", "4e", 0.281, 0.0672, 0.2734], ["O", "4e", 0.3632, 0.0744, 0.6583], ["O", "4e", 0.404, 0.6835, 0.4853]], "relaxed_in": "r²SCAN", "starting_structure": "a calculated one from the Open Quantum Materials Database"}, "values": {"electron_frohlich_coupling": 1.87, "electron_polaron_binding_meV": 119, "electron_polaron_mass_m_e": 0.62, "hole_frohlich_coupling": 6.66, "hole_polaron_binding_meV": null, "hole_polaron_mass_m_e": null, "mean_longitudinal_polar_phonon_meV": 62}, "ground_state": {"method": "r²SCAN", "program": "dft", "energy_above_hull_meV_per_atom": 13, "magnetic_order": "none"}, "notes_on_the_results": {"notes": ["ε∞ is 3.68 and ε₀ is 11.9, and 1/ε∞ − 1/ε₀, as a mean over directions, is 0.187. The longitudinal polar modes that screen most lie between 30 and 103 meV. One mean stands for them only roughly.", "Electrons, at Γ: the conductivity mass is 0.44, and α uses ⟨√m⟩² = 0.43. Summed over the polar modes, α is 1.87, and with a mean phonon of 62 meV the length √(ħ/2mω) is 12.0 Å. The polaron is bound by 119 meV, and its mass is 0.62.", "Holes, at a point near k = (0, 0.38, 0): the conductivity mass is 4.1, and α uses ⟨√m⟩² = 5.6, over 2 bands. Summed over the polar modes, α is 6.66, and with a mean phonon of 62 meV the length √(ħ/2mω) is 3.3 Å. The polaron is bound by 475 meV, and its mass is 88. With the band's anisotropy, the coupling adds to the polaron's mass, to first order, as α = 9.64 would in a round band. The bands' mixing, which is left out, would make the polaron heavier. By direction and band, the masses run from about 1.5 to 18 or more, so one mass stands for them only roughly. The polaron's binding and mass count as no value, since so strongly coupled a carrier may well trap itself and hop, which a large polaron's model doesn't describe. The conductivity mass and the polaron's mass are unsure, since they depend on how the band is interpolated and averaged between the calculated directions.", "Each band within 0.12 eV of an edge is calculated out to 0.4 Å⁻¹ from it, and interpolated smoothly between the calculated directions. The conductivity mass is from the carriers' mean squared speed in those bands, by Boltzmann's weights. Their kT is set to two fifths of the phonons' energy, so that a parabolic band's current would be carried at that energy.", "For the coupling and the range of masses, a band is taken as a parabola in each direction, which understates α and the polaron's mass where it flattens further out. Where it doesn't reach the phonons' energy, the parabola is fitted where it comes nearest to that, and is rough. In the coupling, a split-off band counts by its Boltzmann factor at 300 K, or is left out if it's over 0.04 eV away and flat in some direction. A polaron's mass is the conductivity mass times the factor that Feynman's whole solution gives for the ellipsoid that best fits its band."]}, "run_times": {"this_property": ["r²SCAN DFPT Γ-point phonons, permittivity and Born charges with their ground state (32 atoms, 24 k-points, further k-points of its own for the field's response): 2.2 min on 16 vCPUs (AMD EPYC).", "r²SCAN single point with band energies, 3 runs (32 atoms, 24 k-points): from 12 s (bands at 8 k-points) to 59 s (bands at 197 k-points) on 16 vCPUs (AMD EPYC), summing to 93 s.", "r²SCAN single point with band energies, 2 runs (32 atoms, 24 k-points, bands at 1 k-point): 31 to 35 s each on 4 vCPUs (Intel Xeon).", "Together these used 65 vCPU-minutes."]}}